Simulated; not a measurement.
{"formula": "Ca3TeSe2", "space_group": "P-3m1", "property": "Seebeck coefficient against doping and temperature", "of": {"carriers": "holes"}, "method": {"name": "Boltzmann equation at a constant relaxation time, on r²SCAN's bands with spin–orbit coupling and without rVV10", "program": "The DFT code and BoltzTraP2 26.3.1", "known_error": "In our only tests with gaps over 1 eV in r²SCAN, on three oxides and TiCoSb, whose gaps reach 2.2 eV, it fell short of all 14 measured coefficients, typically by a third. Our checks add no k-points between the lines that a note describes, so a value can occasionally be off by several times what they show, above all where many bands cross near an edge, as in a supercell."}, "notes": ["Each mass is that of one parabolic band with as many holes and the same conductivity or Seebeck coefficient.", "The values without an axis are for grains of all orientations side by side.", "While one sign of carrier conducts, the coefficient depends on how the relaxation time changes with energy, and not on its length. The second set of values has scattering in proportion to the density of states, which in doped crystals missed measurements by more, nearly always falling short, and sometimes had the wrong sign.", "The highest power factor is sought among the dopings of 10¹⁷ to 10²¹ per cm³ that give the coefficient the carriers' own sign, and leave the Fermi level within 0.5 eV of the gap.", "Doping only moves the Fermi level in the static crystal's bands, which is crude at 10²¹ per cm³. Phonon drag and polarons are left out, and whether the crystal can be so doped or so heated isn't calculated.", "The remaining notes are on the crystal's structure and ground state.", "The gap in r²SCAN+rVV10 is typically 20 to 30% too narrow, by our tests.", "With spin–orbit coupling a gap in r²SCAN+rVV10 is usually too narrow, so it needn't be nearer the real one than the gap without."], "values": {"net_doping_per_cm3": [1e+18, 1e+19, 1e+20, 1e+21], "seebeck_coefficient_microvolt_per_K": {"300 K": [419, 230, 86, 28], "600 K": [521, 325, 148, 53], "900 K": [581, 384, 199, 78]}, "seebeck_coefficient_with_scattering_by_density_of_states_microvolt_per_K": {"300 K": [354, 166, 40, 8], "600 K": [452, 258, 92, 14], "900 K": [512, 316, 135, 24]}, "seebeck_coefficient_by_axis_microvolt_per_K": {"a": {"300 K": [422, 232, 89, 27], "600 K": [524, 329, 152, 53], "900 K": [584, 387, 201, 78]}, "c": {"300 K": [395, 202, 33, 45], "600 K": [471, 274, 93, 65], "900 K": [532, 336, 157, 72]}}, "conductivity_over_relaxation_time_1e18_per_ohm_m_s": {"300 K": [0.053, 0.51, 4.0, 22], "600 K": [0.042, 0.41, 3.6, 21], "900 K": [0.035, 0.34, 3.1, 21]}, "conductivity_over_relaxation_time_by_axis_1e18_per_ohm_m_s": {"a": {"300 K": [0.072, 0.7, 5.7, 31], "600 K": [0.058, 0.57, 5.1, 31], "900 K": [0.049, 0.49, 4.5, 30]}, "c": {"300 K": [0.015, 0.14, 0.73, 3.1], "600 K": [0.0088, 0.084, 0.54, 2.8], "900 K": [0.0058, 0.056, 0.43, 2.5]}}, "undoped_seebeck_coefficient_microvolt_per_K": {"900 K": -383}, "undoped_seebeck_coefficient_with_scattering_by_density_of_states_microvolt_per_K": {"900 K": -81}, "undoped_seebeck_coefficient_by_axis_microvolt_per_K": {"a": {"900 K": -202}, "c": {"900 K": -974}}, "undoped_conductivity_over_relaxation_time_1e18_per_ohm_m_s": {"900 K": 0.00026}, "undoped_conductivity_over_relaxation_time_by_axis_1e18_per_ohm_m_s": {"a": {"900 K": 0.00029}, "c": {"900 K": 0.00018}}, "undoped_carriers_of_each_sign_per_cm3": {"900 K": 2500000000000000.0}, "fermi_level_below_the_valence_band_top_eV": {"300 K": [-0.06, 0.01, 0.11, 0.41], "600 K": [-0.19, -0.06, 0.09, 0.4], "900 K": [-0.34, -0.16, 0.04, 0.39]}, "conductivity_mass_in_electron_masses": {"300 K": [0.53, 0.55, 0.7, 1.3], "600 K": [0.67, 0.69, 0.79, 1.3], "900 K": [0.81, 0.82, 0.9, 1.3]}, "seebeck_mass_in_electron_masses": {"300 K": [0.56, 0.57, 0.65, 0.92], "600 K": [0.62, 0.62, 0.65, 0.9], "900 K": [0.66, 0.66, 0.68, 0.9]}, "highest_power_factor_over_relaxation_time_1e10_W_per_m_K2_s": {"300 K": 3.3, "600 K": 7.9, "900 K": 13}, "doping_at_that_power_factor_per_cm3": {"300 K": 4e+19, "600 K": 9e+19, "900 K": 2e+20}, "seebeck_coefficient_at_that_power_factor_microvolt_per_K": {"300 K": 136, "600 K": 156, "900 K": 149}, "gap_of_these_bands_eV": 1.65}, "structure": {"cell": {"a": 4.276, "c": 10.509}, "sites": [["Ca", "1a", 0, 0, 0], ["Ca", "2d", "1/3", "2/3", 0.3185], ["Te", "1b", 0, 0, 0.5], ["Se", "2d", "1/3", "2/3", 0.8405]], "relaxed_in": "r²SCAN+rVV10", "starting_structure": "a calculated one from the Open Quantum Materials Database"}, "ground_state": {"method": "r²SCAN+rVV10", "program": "dft", "energy_above_hull_meV_per_atom": 18, "magnetic_order": "none"}, "notes_on_the_results": {"notes": ["The bands have a gap of 1.65 eV, against a gap of 1.89 eV without spin–orbit coupling.", "Within 0.3 eV of their top, the valence bands have maxima at Γ (one valley) and at Γ (one valley, 0.29 eV lower).", "The sums count the calculated bands' states within 1.2 eV of the band edges, with BoltzTraP2's limit on the Fermi function's argument (fd._FD_XMAX) set to 60. For the second set, our script finds the mean squared velocity at each energy in bins of 0.005 meV, on up to eight randomly shifted k-meshes.", "BoltzTraP2 interpolated the bands from 481 k-points that symmetry leaves distinct, and misses further points near the edges by about 1 meV. The crystal's lattice planes lie up to 10.5 Å apart, so each k-point near a band edge was put on a line of 12 across the zone, at right angles to those planes. As a check, the sums were repeated with lines of half as many, and with a Fourier series that is smoother from one line to the next, each time with other random shifts. That changes the given tables of Seebeck coefficients and conductivities by 1% or less, with a coefficient's size taken as at least 86 μV/K and at most 500.", "The undoped values hang on the gap, and the coefficient above all on the assumption that electrons and holes have the same relaxation time. At 900 K they hold only for a perfect crystal, since a real one's defects can outnumber so few carriers. At 300 and 600 K so few carriers cross the gap that they aren't given."]}, "run_times": {"this_property": ["r²SCAN single point, 2 runs (6 atoms): 6 s (81 k-points) and 7 s (243 k-points) on 4 vCPUs (AMD EPYC).", "r²SCAN single point with band energies, 2 runs (6 atoms, 81 k-points): 7 s (bands at 11 k-points) and 8 s (bands at 58 k-points) on 4 vCPUs (AMD EPYC).", "r²SCAN+SOC single point with band energies, 3 runs (6 atoms, 81 k-points): from 8 s (bands at 31 k-points) to 17 s (bands at 101 k-points) on 16 vCPUs (AMD EPYC), summing to 42 s.", "r²SCAN+SOC single point with band energies, 2 runs (6 atoms, 81 k-points): 2.0 min (bands at 142 k-points) and 2.5 min (bands at 143 k-points) on 4 vCPUs (Intel Xeon).", "BoltzTraP2, band interpolation and Boltzmann transport, 3 runs (6 atoms, 5 bands): from 9 s (481 irreducible k-points) to 11 s (394 irreducible k-points) on 4 vCPUs (AMD EPYC), summing to 31 s.", "BoltzTraP2, band interpolation and search for valleys (6 atoms, 5 bands, 202 irreducible k-points): 2 s on 4 vCPUs (AMD EPYC).", "Together these used 33 vCPU-minutes."]}}